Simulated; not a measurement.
{"formula": "CuAu7", "space_group": "Fm-3m", "property": "Bader charges", "method": {"name": "r²SCAN, with Bader's analysis of the density", "program": "our DFT code", "known_error": "In our tests on over 100 crystals, our DFT code's and VASP's mean charges of an element differed by 0.01 e in the median, and by about 0.3 e at most, in perchlorates, where our DFT code's match a calculation with all the electrons."}, "notes": ["Sites are numbered by element in the order of the structure's list, and are given only where an element's atoms differ by 0.05 e or more.", "A Bader charge is not an oxidation state: in a salt it's usually smaller, and in an alloy it also counts how the atoms share the space.", "Our own script averages the atoms' charges, and gives any maximum of the density on a bond between two like atoms of a non-metal or metalloid to those atoms.", "Electrons between the atoms, as in an electride, count as an atom's unless the density has a maximum there.", "The values leave out spin–orbit coupling."], "structure": {"cell": {"a": 8.146}, "sites": [["Cu", "4a", 0, 0, 0], ["Au", "4b", 0.5, 0.5, 0.5], ["Au", "24d", 0, 0.25, 0.25]], "relaxed_in": "r²SCAN", "starting_structure": "a calculated one from the Alexandria database"}, "values": {"mean_charges_e": {"Cu": 0.41, "Au": -0.06}, "charges_of_unlike_sites_e": {"Au1": 0.01, "Au2": -0.07}, "mean_basin_volumes_Å3": {"Cu": 12.1, "Au": 17.6}}, "ground_state": {"method": "r²SCAN", "program": "our DFT code", "energy_above_hull_meV_per_atom": 22, "magnetic_order": "none"}, "run_times": {"this_property": ["Our DFT code, r²SCAN single point with Bader charges (8 atoms, 9×9×9 k-mesh): 15 s on 4 vCPUs (AMD EPYC)."]}}